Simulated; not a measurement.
{"formula": "Mg3Bi", "space_group": "P6_3/mmc", "property": "Bader charges", "method": {"name": "r²SCAN, with Bader's analysis of the density", "program": "our DFT code", "known_error": "In our tests on over 100 crystals, our DFT code's and VASP's mean charges of an element differed by 0.01 e in the median, and by about 0.3 e at most, in perchlorates, where our DFT code's match a calculation with all the electrons."}, "notes": ["A Bader charge is not an oxidation state: in a salt it's usually smaller, and in an alloy it also counts how the atoms share the space.", "Our own script averages the atoms' charges, and gives any maximum of the density on a bond between two like atoms of a non-metal or metalloid to those atoms.", "Electrons between the atoms, as in an electride, count as an atom's unless the density has a maximum there.", "The values leave out spin–orbit coupling."], "caution": "The crystal's structure or ground state is in some doubt; see the notes after the results.", "structure": {"cell": {"a": 6.387, "c": 5.456}, "sites": [["Mg", "6h", 0.8367, 0.6734, 0.25], ["Bi", "2c", "1/3", "2/3", 0.25]], "relaxed_in": "r²SCAN", "starting_structure": "a calculated one from the Alexandria database"}, "values": {"mean_charges_e": {"Mg": 0.86, "Bi": -2.57}, "mean_basin_volumes_Å3": {"Mg": 14.3, "Bi": 53.5}}, "ground_state": {"method": "r²SCAN", "program": "our DFT code", "energy_above_hull_meV_per_atom": 122, "magnetic_order": "none"}, "notes_on_the_results": {"notes": ["The remaining notes are on the crystal's structure and ground state.", "Another structure of this formula, one from the Materials Project in space group Pm-3m, lies 29 meV per atom below the crystal."]}, "run_times": {"this_property": ["Our DFT code, r²SCAN single point with Bader charges (8 atoms, 576 k-points): 20 s on 4 vCPUs (Intel Xeon)."]}}